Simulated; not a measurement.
{"formula": "Sc2RhGa3", "space_group": "P6_3/mmc", "property": "Bader charges", "method": {"name": "r²SCAN, with Bader's analysis of the density", "program": "our DFT code", "known_error": "In our tests on over 100 crystals, our DFT code's and VASP's mean charges of an element differed by 0.01 e in the median, and by about 0.3 e at most, in perchlorates, where our DFT code's match a calculation with all the electrons."}, "notes": ["A Bader charge is not an oxidation state: in a salt it's usually smaller, and in an alloy it also counts how the atoms share the space.", "Our own script averages the atoms' charges, and gives any maximum of the density on a bond between two like atoms of a non-metal or metalloid to those atoms.", "Electrons between the atoms, as in an electride, count as an atom's unless the density has a maximum there."], "caution": "The crystal's structure or ground state is in some doubt; see the notes after the results.", "values": {"mean_charges_e": {"Sc": 1.47, "Rh": -1.48, "Ga": -0.49}, "mean_basin_volumes_Å3": {"Sc": 12.0, "Rh": 22.3, "Ga": 17.8}}, "structure": {"cell": {"a": 5.26, "c": 8.326}, "sites": [["Sc", "4f", "1/3", "2/3", 0.0555], ["Rh", "2a", 0, 0, 0], ["Ga", "6h", 0.8312, 0.6624, 0.25]], "relaxed_in": "r²SCAN", "starting_structure": "a calculated one from the Open Quantum Materials Database"}, "ground_state": {"method": "r²SCAN", "program": "our DFT code", "energy_above_hull_meV_per_atom": 36, "magnetic_order": "ferrimagnetic", "kind_of_order_is_decided_in_this_method": false}, "notes_on_the_results": {"notes": ["The remaining notes are on the crystal's structure and ground state.", "The magnetic order is undecided, since the lowest states are too close to rank with confidence. DFT often gives a metal weak moments that the real one lacks, so this one's may not be real."]}, "run_times": {"this_property": ["Our DFT code, r²SCAN single point with Bader charges (12 atoms, 600 k-points, spin-polarised): 29 s on 16 vCPUs (AMD EPYC)."]}}